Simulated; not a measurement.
{"formula": "KPbMnCl6", "space_group": "C2/c", "property": "refractive index and optical absorption", "method": {"name": "r²SCAN+U+rVV10 by independent particles, moved to HSE06's gap, without excitons, local fields, phonons or spin–orbit coupling", "program": "dft", "known_error": "We have no test on magnets, and in our tests on 54 other crystals with direct gaps over 1.2 eV, it missed the refractive index measured below the gap by 3% on average."}, "notes": ["The onsets share the error of HSE06's gap. In our tests on 44 magnetic insulators of 3d metals, HSE06 missed the measured gap, mostly an edge of absorption, by 0.7 eV on average, and was usually too wide.", "Coordinates of k are in the reciprocal axes of the conventional cell.", "The remaining notes are on the crystal's structure and ground state.", "In our tests on five chlorides and bromides, the gap in r²SCAN with a U was up to 1.5 eV too narrow.", "r²SCAN+U+rVV10 can choose the wrong magnetic order, or give one to a crystal that really has none.", "With a U, an order of the d orbitals can distort a crystal far more than it really does."], "caution": "Some of these results are doubtful; see the notes after them.", "structure": {"cell": {"a": 7.119, "b": 12.156, "c": 12.118, "beta": 92.53}, "sites": [["K", "4a", 0, 0, 0], ["Pb", "4e", 0, 0.3232, 0.25], ["Mn", "4e", 0, 0.667, 0.25], ["Cl", "8f", 0.1243, 0.4663, 0.8678], ["Cl", "8f", 0.1447, 0.1985, 0.8617], ["Cl", "8f", 0.2052, 0.1707, 0.3694]], "relaxed_in": "r²SCAN+U+rVV10 (U = 1.7 eV on Mn)", "starting_structure": "a calculated one from the Alexandria database"}, "values": {"refractive_index_at_long_wavelengths": 1.88, "electronic_permittivity": 3.52, "refractive_index_at_589_nm": 1.77, "refractive_index_at_589_nm_by_polarisation": {"at 11° from a": 1.7, "at 14° from c": 1.77, "along b": 1.83}, "birefringence_at_long_wavelengths": 0.178, "birefringence_at_589_nm": 0.136, "abbe_number": null, "onset_of_direct_absorption_at_1_per_μm_eV": 1.82, "onset_above_band_gap_eV": 0.14, "onset_of_direct_absorption_at_10_per_μm_eV": 3.47, "direct_absorption_at_589_nm_per_μm": 2.8, "efficiency_of_an_ideal_solar_cell_0.5_μm_thick_by_direct_absorption_percent": 18.1}, "ground_state": {"method": "r²SCAN+U+rVV10", "program": "dft", "energy_above_hull_meV_per_atom": 72, "magnetic_order": "ferromagnetic", "kind_of_order_is_decided_in_this_method": false}, "notes_on_the_results": {"notes": ["Every transition is moved up by 0.96 eV, which makes the least direct gap 1.68 eV, as in HSE06. That is also its band gap.", "The transition across r²SCAN+U+rVV10's least direct gap, at the zone-boundary point k = (0, 1, 0), is forbidden or nearly so: its Kane energy 2|p|²/m is under 0.01 eV. The first transition at that point whose mean Kane energy is 1 eV or more lies 2.80 eV higher.", "Some polarisation reaches 1 per μm at 1.80 eV, and at 1.94 eV all of them do, a spread of 0.14 eV. The first polarisation lies at 44° from a and the last at 35° from a, 78° apart.", "Up to 9 eV, the mean ε₂, smoothed by 0.1 eV, has 6 peaks, of which the lowest in energy and the most prominent are 0.66 at 2.0 eV, 3.8 at 4.8 eV, 4.7 at 6.7 eV and 4.1 at 7.5 eV.", "Light of 589 nm lies above the direct gap, so the index there is the real part of a complex one, which we haven't tested and which can change fast with the wavelength. The mean index doesn't rise from 656 nm to 486, where it is 2.06 and 1.96, so it has no Abbe number.", "Sunlight (AM1.5G) offers 23.1 mA/cm² above the band gap of 1.68 eV, of which a film 500 nm thick on a mirror, with no reflection at its front, absorbs 14.4. With only the radiative loss of a perfect absorber with that gap, a film's efficiency would be 18.1%. That is as uncertain as the absorption near the edge.", "The shift exceeds the gap that it corrects, so the strength of the absorption near the edge is uncertain. Where that absorption is strong, the index is uncertain too, even at long wavelengths. In a magnet one shift for all transitions is crude, and those within an ion's own shell, which colour many such crystals, are missing. If p, d or f levels of Pb form a band edge, spin–orbit coupling mixes them, which can brighten a weak or forbidden transition, though not one that parity forbids, and can shrink the spread between polarisations.", "The remaining notes are on the crystal's structure and ground state.", "The crystal's relaxation began in space group P-31c with 18 atoms in the primitive cell, and didn't keep that symmetry.", "The magnetic order is undecided, since the lowest states are too close to rank with confidence. The spins lie 7.0 Å or more apart and hardly couple, so they would be paramagnetic at all but the lowest temperatures.", "The gap depends on the order: in r²SCAN+U+rVV10 and on the same k-points, another state, with opposed spins and no net moment, has a gap that is 0.12 eV wider."]}, "run_times": {"this_property": ["HSE06 single point with band energies (18 atoms, 18 k-points, bands at 5 k-points, spin-polarised): 91 s on 16 vCPUs (Intel Xeon).", "r²SCAN+U+rVV10 single point with independent-particle optics (18 atoms, 108 k-points, 187 bands, k·p interpolation between the k-points, spin-polarised): 1.9 min on 16 vCPUs (Intel Xeon).", "r²SCAN+U+rVV10 single point with independent-particle optics (18 atoms, 108 k-points, 1 k-point for the optics, 39 empty bands, spin-polarised): 1.7 min on 16 vCPUs (Intel Xeon).", "Together these used 82 vCPU-minutes."]}}